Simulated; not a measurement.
{"formula": "ScAsO4", "space_group": "Cmcm", "property": "lattice thermal conductivity", "of": {"temperature_K": 600}, "method": {"name": "the phonons' Boltzmann equation with three-phonon, four-phonon and isotope scattering, and wave-like tunnelling between branches, on forces from r²SCAN", "program": "The DFT code, phono3py 4.13 and FourPhonon 1.3, with our own scripts for the force constants", "known_error": "In our test of r²SCAN near 300 K on 44 crystals that are bonded in three dimensions, it lay typically 13% above single crystals' measured values and 50% above polycrystals', and one in ten was off by a factor of 2."}, "notes": ["The crystal is taken as perfectly ordered, and any mixing of its elements on one kind of site, as in a solid solution, would usually lower the conductivity, and greatly if their masses differ widely.", "The conductivity is a mean over directions, for the perfect lattice as it is at 0 K, whether or not that survives to this temperature.", "The force constants were fitted to the forces in 118 randomly displaced supercells, with Born charges found by perturbation theory with r²SCAN.", "The strongest bonds set the cubic forces' share, which says little of a loosely held atom.", "The carriers' medians are weighted by the heat that each mode carries, and that of the free path needn't be the product of the other two. These medians follow whichever modes still carry the heat, so more scattering can raise them.", "Branches are counted from the lowest at each wavevector.", "The phonons' mesh has 630 wavevectors, and a listed mode's share of the heat is that of all its equivalent wavevectors together. The modes nearest Γ also stand for the longer waves that the mesh misses, so their shares, and those of the lowest frequencies, depend on the mesh.", "Tunnelling between branches is in the conductivity, and is left out of the shares of the heat and of the medians.", "An element's sites are numbered in the order in which the structure lists them.", "Wavevectors q are in the reciprocal axes of the conventional cell. After ≡ comes the shortest equivalent one.", "The remaining notes are on the crystal's structure and ground state.", "The gap in r²SCAN is typically 20 to 30% too narrow, by our tests."], "caution": "The crystal's structure or ground state is in some doubt; see the notes after the results.", "values": {"conductivity_W_per_m_K": 5.3, "conductivity_by_axis_W_per_m_K": {"a": 6.3, "b": 4.0, "c": 5.7}, "isotopically_pure_conductivity_W_per_m_K": 5.3, "conductivity_in_100_nm_grains_W_per_m_K": 4.3, "conductivity_by_axis_within_one_100_nm_grain_W_per_m_K": {"a": 5.0, "b": 3.2, "c": 4.8}, "frequency_below_which_heat_is_carried_in_100_nm_grains_cm-1": {"50%": 100, "90%": 309}, "percent_of_heat_by_the_lowest_three_branches_in_100_nm_grains": 59, "lattice_thermal_diffusivity_mm2_per_s": 1.8, "isochoric_heat_capacity_MJ_per_m3_K": 2.93, "heat_carriers": {"median_free_path_nm": 13, "median_speed_km_per_s": 3.2, "median_lifetime_ps": 3.8, "percent_of_heat_capacity_that_carries_half_the_heat": 1.6}, "frequency_below_which_heat_is_carried_cm-1": {"50%": 81, "90%": 275}, "percent_of_heat_by_frequency_cm-1": {"0 to 50": 24, "50 to 100": 36, "100 to 150": 15, "150 to 200": 6, "200 to 250": 7, "250 to 300": 3, "300 to 350": 2, "350 to 400": 2, "over 400": 5}, "percent_of_heat_by_branch": {"1": 23, "2": 23, "3": 21, "4": 5, "5": 3, "6": 2, "7 to 36": 23}, "modes_that_carry_the_most_heat": [{"branch": 3, "at": "q = (1/9, 0, 0)", "equivalent_wavevectors": 2, "frequency_cm-1": 52, "speed_km_per_s": 7.5, "lifetime_ps": 19, "percent_of_heat": 3.1}, {"branch": 2, "at": "q = (1/9, 0, 1/7)", "equivalent_wavevectors": 4, "frequency_cm-1": 38, "speed_km_per_s": 3.6, "lifetime_ps": 32, "percent_of_heat": 2.4}, {"branch": 3, "at": "q = (1/9, 1/5, 0)", "equivalent_wavevectors": 4, "frequency_cm-1": 65, "speed_km_per_s": 6.7, "lifetime_ps": 8.5, "percent_of_heat": 2.3}, {"branch": 2, "at": "q = (1/9, 1/5, 1/7)", "equivalent_wavevectors": 8, "frequency_cm-1": 49, "speed_km_per_s": 3.7, "lifetime_ps": 15, "percent_of_heat": 2.1}, {"branch": 3, "at": "q = (0, 0, 1/7)", "equivalent_wavevectors": 2, "frequency_cm-1": 42, "speed_km_per_s": 5.5, "lifetime_ps": 18, "percent_of_heat": 1.7}, {"branch": 3, "at": "q = (0, 1/5, 0)", "equivalent_wavevectors": 2, "frequency_cm-1": 41, "speed_km_per_s": 5.0, "lifetime_ps": 15, "percent_of_heat": 1.5}, {"branch": 3, "at": "q = (1/9, 0, 1/7)", "equivalent_wavevectors": 4, "frequency_cm-1": 67, "speed_km_per_s": 6.7, "lifetime_ps": 6.0, "percent_of_heat": 1.5}, {"branch": 1, "at": "q = (1/9, 1/5, 0)", "equivalent_wavevectors": 4, "frequency_cm-1": 32, "speed_km_per_s": 3.1, "lifetime_ps": 25, "percent_of_heat": 1.5}], "heat_capacity_weighted_anharmonic_linewidth_percent_of_frequency": 3.6, "cubic_forces_at_classical_thermal_displacements_percent_of_harmonic": 21, "four_phonon_percent_of_heat_carrying_phonons_scattering": 9, "tunnelling_percent_of_conductivity": 12}, "structure": {"cell": {"a": 5.533, "b": 8.27, "c": 6.686}, "sites": [["Sc", "4a", 0, 0, 0], ["As", "4c", 0, 0.3527, 0.25], ["O", "8f", 0, 0.2437, 0.0415], ["O", "8g", 0.248, 0.9737, 0.25]], "relaxed_in": "r²SCAN", "starting_structure": "a calculated one from the Alexandria database"}, "ground_state": {"method": "r²SCAN", "program": "dft", "energy_above_hull_meV_per_atom": 38, "magnetic_order": "none"}, "notes_on_the_results": {"notes": ["The conductivity would be 10% higher without four-phonon scattering, and unchanged in the relaxation-time approximation.", "Our own correction for the longest sound waves, which phono3py's mesh samples poorly, gives 10% of the conductivity.", "The grains' walls are taken to scatter every phonon. The conductivity in grains includes 0.61 W/(m K) of tunnelling, which was calculated again with the walls' scattering added to the modes' widths. The values by axis within one grain include tunnelling.", "Tunnelling isn't calculated again for the mean values without four-phonon scattering and with one isotope of each element, but is held at 0.61 W/(m K).", "By the fitted force constants, the lowest optical mode at Γ is 126 cm⁻¹, moving the atoms mostly along c, with 57% of its kinetic energy on As and 43% on O (41% on O1); and the lowest mode of the waves that double the cell, at the zone-boundary point q = (1, 0, 0) ≡ (0, 1, 0), is 64 cm⁻¹, moving the atoms mostly along a, with 40% of its kinetic energy on Sc, 37% on As and 23% on O (23% on O2). A mode can be low because its atoms are heavy, so these shares needn't show which atom is held most loosely.", "A separate calculation of its harmonic spectrum, by frozen waves, found no imaginary mode at its own wavevectors.", "The remaining notes are on the crystal's structure and ground state.", "The crystal lies 38 meV per atom above another structure of this formula, one from the Materials Project in space group I4_1/amd."]}, "run_times": {"this_property": ["Drawing of randomly displaced supercells: 2 s on 4 vCPUs (Intel Xeon).", "r²SCAN single point, 82 runs: from 11 s (36 atoms, 6 k-points) to 23 s (48 atoms, 2×2×2 k-mesh) on 4 vCPUs (AMD EPYC), summing to 23 min.", "r²SCAN single point, 40 runs: from 5 s to 14 s (both of those: 60 atoms, 6 k-points) on 16 vCPUs, summing to 5.4 min.", "r²SCAN DFPT permittivity and Born charges with their ground state (12 atoms, 60 k-points, further k-points of its own for the field's response): 22 s on 16 vCPUs (Intel Xeon).", "phono3py and FourPhonon, phonon Boltzmann transport with three-phonon scattering and randomly sampled four-phonon processes, after a fit of force constants to given forces (12 atoms, 630 three-phonon q-points): 3.9 min on 16 vCPUs (AMD EPYC).", "Together these used 4.2 vCPU-hours."]}}